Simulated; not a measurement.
{"formula": "Pd6Ag5Ga", "space_group": "Immm", "property": "relaxed structure and formation energy", "method": {"name": "r²SCAN", "program": "dft", "known_error": "On alloys and other crystals with few anions or none in our tests, it missed measured formation enthalpies by 0.05 eV per atom and volumes by 1.5% on average. Its competing phases and elements may have used any of our builds. Put on one zero, their energies agreed within 0.13 meV per atom in nine of ten, but about one magnetic run in fifty ended in another state."}, "notes": ["A learned potential took the relaxation's first steps, and DFT finished it. No distortion of lower symmetry was looked for, except any that an order of spins or orbitals brings, so the crystal may be unstable against one.", "The hull is built from a list of measured and predicted phases of these elements, in the same method. Most of those were relaxed by a learned potential and then loosely by DFT, which in a few left the potential's cell as it was.", "In our tests the cohesive energies of 22 transition metals missed by 0.4 eV per atom on average, and a compound carries its elements' errors in proportion.", "The states at the Fermi level are averaged over about 0.1 eV.", "A label such as Pd1 counts that element's sites, in the structure's order.", "The formation energy is relative to fcc Pd (ferromagnetic in r²SCAN, unlike the real metal; the moments lower that metal by about 10 meV per Pd atom), fcc Ag and α-Ga.", "Our list of phases has no other structure of this formula, so none was compared."], "values": {"formation_energy_eV_per_atom": -0.214, "energy_above_hull_meV_per_atom": 6, "cohesive_energy_eV_per_atom": 3.7, "band_gap_eV": 0.0, "states_at_fermi_level_per_eV_per_atom": 0.24, "unenhanced_sommerfeld_coefficient_mJ_per_K2_per_mol_of_atoms": 0.56, "density_g_per_cm3": 10.92, "volume_Å3_per_atom": 15.81, "magnetic_order": "none", "dimensions_of_bonding": 3, "is_polar": false, "nearest_neighbours_Å": {"Pd–Ga": 2.55, "Pd–Ag": 2.7}, "neighbours": {"Pd1": "2 Ga at 2.63 Å, 6 Ag (2 at 2.80, 2 at 2.81 and 2 at 2.90 Å) and 5 Pd (1 at 2.91 and 4 at 2.98 Å)", "Pd2": "1 Ga at 2.55 Å, 7 Ag at 2.70 to 2.84 Å and 3 Pd (2 at 2.98 and 1 at 3.09 Å)", "Ag1": "8 Pd (4 at 2.72 and 4 at 2.90 Å) and 4 Ag at 3.00 Å", "Ag2": "8 Pd (2 at 2.81, 2 at 2.83 and 4 at 2.84 Å) and 4 Ag (2 at 2.97 and 2 at 3.00 Å)", "Ag3": "8 Pd (4 at 2.70, 2 at 2.74 and 2 at 2.80 Å) and 2 Ag at 2.97 Å", "Ga": "8 Pd (4 at 2.55 and 4 at 2.63 Å) [cube]"}, "shortest_distances_of_other_pairs_Å": {"Ag–Ga": 3.23}, "lowest_mixture_of_other_formulas": [{"formula": "Pd4Ag5", "space_group": "C2/m", "share_of_atoms": 0.557, "formation_energy_eV_per_atom": -0.076, "structure_is_from": "Alexandria"}, {"formula": "Pd13Ga5", "space_group": "C2/m", "share_of_atoms": 0.3, "formation_energy_eV_per_atom": -0.558, "structure_is_from": "the Materials Project"}, {"formula": "PdAg3", "space_group": "P4/mmm", "share_of_atoms": 0.143, "formation_energy_eV_per_atom": -0.075, "structure_is_by_analogy": true}], "energy_above_that_mixture_meV_per_atom": 6}, "structure": {"cell": {"a": 4.367, "b": 6.731, "c": 12.912}, "sites": [["Pd", "4g", 0, 0.2835, 0], ["Pd", "8l", 0, 0.2296, 0.3433], ["Ag", "2b", 0, 0.5, 0.5], ["Ag", "4i", 0, 0, 0.1595], ["Ag", "4j", 0.5, 0, 0.3152], ["Ga", "2c", 0.5, 0.5, 0]], "relaxed_in": "r²SCAN", "before_relaxation": {"source": "a calculated one from the Alexandria database", "space_group": "Immm", "cell": {"a": 4.404, "b": 6.812, "c": 13.052}, "sites": [["Pd", "4g", 0, 0.2839, 0], ["Pd", "8l", 0, 0.2298, 0.343], ["Ag", "2b", 0, 0.5, 0.5], ["Ag", "4i", 0, 0, 0.1593], ["Ag", "4j", 0.5, 0, 0.3153], ["Ga", "2c", 0.5, 0.5, 0]]}}, "notes_on_the_results": {"notes": ["The relaxed crystal is itself among the listed phases, one from Alexandria.", "No lower state came from starting with parallel spins."]}, "run_times": {"relaxation_and_ground_state": ["The learned potential PET-MAD, first guess at the structure, which DFT may not use (12 atoms): 12 s on 4 vCPUs (Intel Xeon).", "r²SCAN single point, 5 runs (12 atoms): from 12 s (48 k-points, spin-polarised) to 46 s (480 k-points) on 4 vCPUs (Intel Xeon), summing to 2.0 min.", "r²SCAN relaxation (12 atoms, 192 k-points, 12 steps): 49 s on 4 vCPUs (AMD EPYC 9R14).", "r²SCAN single point with band energies (12 atoms, 243 k-points, bands at 193 k-points): 44 s on 4 vCPUs (Intel Xeon 6975P-C).", "Together these used 15 vCPU-minutes."]}}